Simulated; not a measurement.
{"formula": "Sr2Cu5F14", "space_group": "C2/c", "property": "relaxed structure and formation energy", "method": {"name": "r²SCAN+U (U = 3 eV on Cu)", "program": "dft", "known_error": "On oxides, oxysalts and halides of mono- and divalent Cu in our tests, each left out of the fit of its elements' energies, it missed measured formation enthalpies by 0.02 eV per atom on average. Its competing phases and elements may have used any of our builds. Put on one zero, their energies agreed within 0.13 meV per atom in nine of ten, but about one magnetic run in fifty ended in another state."}, "notes": ["The hull is built from a list of measured and predicted phases of these elements, in the same method. Most of those were relaxed by a learned potential and then loosely by DFT, which in a few left the potential's cell as it was.", "The energies of the metals with a U, and of O₂, F₂ and Cl₂, each have a shift that is fitted to measured formation enthalpies.", "A label such as Cu1 counts that element's sites, in the structure's order.", "The formation energy is relative to fcc Sr (ferromagnetic in r²SCAN, unlike the real metal; the moments lower that metal by about 8 meV per Sr atom), Cu's fitted energy and F₂'s fitted energy.", "Our list of phases has no other structure of this formula, so none was compared.", "In our tests on five chlorides and bromides, the gap in r²SCAN with a U was up to 1.5 eV too narrow. We have tested no fluoride, whose gap may be several eV too narrow.", "r²SCAN+U can choose the wrong magnetic order, or give one to a crystal that really has none."], "caution": "Some of these results are doubtful; see the notes after them.", "values": {"formation_energy_eV_per_atom": -2.548, "energy_above_hull_meV_per_atom": 18, "band_gap_eV": 2.82, "gap_is_direct": false, "least_direct_gap_eV": 2.87, "density_g_per_cm3": 4.87, "volume_Å3_per_atom": 12.31, "magnetic_order": "antiferromagnetic", "kind_of_order_is_decided_in_this_method": true, "net_moment_μB_per_formula_unit": 0.0, "dimensions_of_bonding": 3, "is_polar": false, "nearest_neighbours_Å": {"Cu–F": 1.87, "Sr–F": 2.5}, "neighbours": {"Sr": "9 F at 2.50 to 2.88 Å [1 more F at 3.01 Å]", "Cu1": "6 F (2 at 1.87, 2 at 2.05 and 2 at 2.13 Å) [CuF₆ octahedron, uneven bonds, angles 79 to 101°]", "Cu2": "6 F (4 at 1.89 to 1.93 and 2 at 2.34 to 2.51 Å) [CuF₆ octahedron, uneven bonds, angles 79 to 100°]", "Cu3": "6 F (4 at 1.88 to 1.93 and 2 at 2.28 to 2.37 Å) [CuF₆ octahedron, uneven bonds, angles 78 to 105°]", "F1": "3 Cu (1 at 1.91, 1 at 2.13 and 1 at 2.51 Å, the nearest two 128° apart) and 1 Sr at 2.77 Å", "F2 and F4": "2 Cu at 1.87 to 2.05 Å (122 to 128° apart) and 1 Sr at 2.55 to 2.61 Å", "F3": "3 Cu (1 at 1.93, 1 at 2.28 and 1 at 2.34 Å) and 1 Sr at 2.73 Å", "F5": "2 Cu at 1.90 and 1.92 Å (126° apart) and 1 Sr at 2.88 Å", "F6": "2 Cu at 1.90 and 2.37 Å and 2 Sr at 2.52 and 2.56 Å", "F7": "1 Cu at 1.88 Å and 2 Sr at 2.50 and 2.63 Å"}, "shortest_distances_of_other_pairs_Å": {"Cu–Cu": 3.12, "Sr–Cu": 3.46}, "lowest_mixture_of_other_formulas": [{"formula": "SrCuF4", "space_group": "I4/mcm", "share_of_atoms": 0.571, "formation_energy_eV_per_atom": -3.081, "structure_is_from": "the Materials Project"}, {"formula": "CuF2", "space_group": "P2_1/c", "share_of_atoms": 0.429, "formation_energy_eV_per_atom": -1.878, "structure_is_from": "the Materials Project"}], "energy_above_that_mixture_meV_per_atom": 18}, "structure": {"cell": {"a": 17.727, "b": 6.464, "c": 10.241, "beta": 118.21}, "sites": [["Sr", "8f", 0.1707, 0.1153, 0.1388], ["Cu", "4e", 0, 0.1396, 0.25], ["Cu", "8f", 0.0394, 0.3535, 0.6424], ["Cu", "8f", 0.1749, 0.3853, 0.4929], ["F", "8f", 0.0396, 0.351, 0.1353], ["F", "8f", 0.0443, 0.0614, 0.6466], ["F", "8f", 0.0778, 0.3533, 0.895], ["F", "8f", 0.1101, 0.135, 0.4125], ["F", "8f", 0.1501, 0.345, 0.655], ["F", "8f", 0.221, 0.3615, 0.3596], ["F", "8f", 0.2472, 0.0905, 0.8903]], "relaxed_in": "r²SCAN+U (U = 3 eV on Cu)", "before_relaxation": {"source": "a calculated one from the Open Quantum Materials Database", "space_group": "C2/c", "cell": {"a": 17.499, "b": 6.399, "c": 9.91, "beta": 117.84}, "sites": [["Sr", "8f", 0.1662, 0.119, 0.1305], ["Cu", "4e", 0, 0.128, 0.25], ["Cu", "8f", 0.0384, 0.3626, 0.6421], ["Cu", "8f", 0.1827, 0.3902, 0.4959], ["F", "8f", 0.038, 0.3399, 0.1394], ["F", "8f", 0.0412, 0.0692, 0.6438], ["F", "8f", 0.0816, 0.3535, 0.8992], ["F", "8f", 0.1157, 0.1401, 0.4121], ["F", "8f", 0.1459, 0.3618, 0.6454], ["F", "8f", 0.2229, 0.3667, 0.3488], ["F", "8f", 0.2381, 0.1023, 0.8864]]}}, "notes_on_the_results": {"notes": ["DFT reaches this structure both by itself and after a learned potential has taken the relaxation's first steps. No distortion of lower symmetry was looked for, except any that an order of spins or orbitals brings, so the crystal may be unstable against one.", "Through its 9 F, Sr shares a face with 1 Cu, edges with 2 Sr and 4 Cu, and corners with 7 Cu. Through its 6 F, Cu1 shares edges with 2 Sr, and corners with 2 Sr and 8 Cu (Cu–F–Cu 119 to 128°). Through its 6 F, Cu2 shares edges with 1 Sr and 2 Cu, and corners with 4 Sr and 6 Cu (Cu–F–Cu 104 to 128°). Through its 6 F, Cu3 shares a face with 1 Sr, edges with 2 Sr and 1 Cu, and corners with 2 Sr and 4 Cu (Cu–F–Cu 104 to 127°).", "Occupations of the d shells' natural orbitals, out of 1 for each spin, with U = 3 eV on Cu: Cu1, majority 1.00, 0.99 × 4 and minority 1.00 × 4, 0.19; Cu2, majority 1.00 × 2, 0.99 × 3 and minority 1.00 × 2, 0.99 × 2, 0.22; Cu3, majority 1.00 × 3, 0.99 × 2 and minority 1.00 × 3, 0.99, 0.22.", "The electrons with a U may settle in several states, and this is the lowest that a search found in this cell.", "The band gap is indirect, from the zone-boundary point k = (0.5, 0.5, −0.5) to the zone-boundary point k = (1, 0, −0.5). The least direct gap lies at the zone-boundary point k = (0.5, 0.5, −0.5). Here k is in the reciprocal axes of the conventional cell."]}, "run_times": {"relaxation_and_ground_state": ["The learned potential PET-MAD, first guess at the structure, which DFT may not use (42 atoms): 17 s on 4 vCPUs (Intel Xeon).", "r²SCAN+U single point, 89 runs (spin-polarised): from 9 s (42 atoms, 12 k-points, light settings) to 99 s (42 atoms, 72 k-points) on 16 vCPUs, summing to 30 min.", "r²SCAN+U single point (42 atoms, 12 k-points, light settings): 29 s on 4 vCPUs (Intel Xeon).", "r²SCAN+U search for the lowest filling of the orbitals, 3 runs (42 atoms, 9 k-points, spin-polarised, light settings): 2.9 to 24 min each on 4 vCPUs (Intel Xeon), summing to 49 min.", "r²SCAN+U relaxation, 2 runs (42 atoms, spin-polarised): 38 s (24 k-points, 7 steps) and 50 s (16 k-points, 6 steps) on 16 vCPUs.", "r²SCAN+U single point with band energies, 2 runs (42 atoms, 72 k-points, spin-polarised): 75 s (bands at 22 k-points) and 3.2 min (bands at 63 k-points) on 16 vCPUs (AMD EPYC).", "Together these used 13 vCPU-hours."]}}